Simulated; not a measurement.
{"formula": "SnGeO4", "space_group": "I4_1md", "property": "Seebeck coefficient against doping and temperature", "of": {"carriers": "electrons"}, "method": {"name": "Boltzmann equation at a constant relaxation time, on r²SCAN's bands with spin–orbit coupling", "program": "The DFT code and BoltzTraP2 26.3.1"}, "notes": ["BoltzTraP2 interpolated the bands from 74 k-points that symmetry leaves distinct, and misses further points near the edges by about 1 meV.", "Each mass is that of one parabolic band with as many electrons and the same conductivity or Seebeck coefficient.", "The values without an axis are for grains of all orientations side by side.", "While one sign of carrier conducts, the coefficient depends on how the relaxation time changes with energy, and not on its length. The second set of values has scattering in proportion to the density of states, which in doped crystals missed measurements by more, nearly always falling short, and sometimes had the wrong sign.", "The highest power factor is sought among the dopings of 10¹⁷ to 10²¹ per cm³ that give the coefficient the carriers' own sign, and leave the Fermi level within 0.5 eV of the gap.", "Doping only moves the Fermi level in the static crystal's bands, which is crude at 10²¹ per cm³. Phonon drag and polarons are left out, and whether the crystal can be so doped or so heated isn't calculated.", "The remaining notes are on the crystal's structure and ground state.", "The gap of an oxide of Zn, Cd, In or tetravalent Sn in r²SCAN is often half the real one."], "caution": "Some of these results are doubtful; see the notes after them.", "structure": {"cell": {"a": 6.506, "c": 6.074}, "sites": [["Sn", "4a", 0, 0, 0], ["Ge", "4a", 0, 0, 0.497], ["O", "8b", 0, 0.1902, 0.2671], ["O", "8b", 0, 0.1944, 0.7327]], "relaxed_in": "r²SCAN", "starting_structure": "a calculated one from the Alexandria database"}, "values": {"net_doping_per_cm3": [1e+18, 1e+19, 1e+20, 1e+21], "seebeck_coefficient_microvolt_per_K": {"300 K": [-308, -132, -35, null], "600 K": [-398, -209, -68, null], "900 K": [-453, -259, -99, null]}, "seebeck_coefficient_with_scattering_by_density_of_states_microvolt_per_K": {"300 K": [-260, -95, -18, null], "600 K": [-348, -163, -38, null], "900 K": [-400, -209, -59, null]}, "seebeck_coefficient_by_axis_microvolt_per_K": {"a": {"300 K": [-308, -132, -35, null], "600 K": [-398, -209, -68, null], "900 K": [-452, -259, -99, null]}, "c": {"300 K": [-309, -132, -35, null], "600 K": [-399, -209, -69, null], "900 K": [-453, -260, -99, null]}}, "conductivity_over_relaxation_time_1e18_per_ohm_m_s": {"300 K": [0.12, 1.1, 10, null], "600 K": [0.11, 1.1, 10, null], "900 K": [0.11, 1.1, 9.8, null]}, "conductivity_over_relaxation_time_by_axis_1e18_per_ohm_m_s": {"a": {"300 K": [0.11, 1.1, 9.4, null], "600 K": [0.11, 1.0, 9.3, null], "900 K": [0.1, 1.0, 9.1, null]}, "c": {"300 K": [0.13, 1.3, 11, null], "600 K": [0.13, 1.3, 11, null], "900 K": [0.12, 1.2, 11, null]}}, "fermi_level_above_the_conduction_band_bottom_eV": {"300 K": [-0.02, 0.06, 0.3, null], "600 K": [-0.11, 0.03, 0.3, null], "900 K": [-0.21, -0.02, 0.28, null]}, "conductivity_mass_in_electron_masses": {"300 K": [0.24, 0.25, 0.28, null], "600 K": [0.25, 0.25, 0.28, null], "900 K": [0.26, 0.26, 0.29, null]}, "seebeck_mass_in_electron_masses": {"300 K": [0.23, 0.24, 0.25, null], "600 K": [0.24, 0.24, 0.25, null], "900 K": [0.24, 0.24, 0.25, null]}, "highest_power_factor_over_relaxation_time_1e10_W_per_m_K2_s": {"300 K": 2.0, "600 K": 5.5, "900 K": 10}, "doping_at_that_power_factor_per_cm3": {"300 K": 1e+19, "600 K": 3e+19, "900 K": 5e+19}, "seebeck_coefficient_at_that_power_factor_microvolt_per_K": {"300 K": -132, "600 K": -132, "900 K": -134}, "gap_of_these_bands_eV": 1.93}, "ground_state": {"method": "r²SCAN", "program": "dft", "energy_above_hull_meV_per_atom": 50, "magnetic_order": "none"}, "notes_on_the_results": {"notes": ["The bands have a gap of 1.93 eV, against a gap of 1.92 eV without spin–orbit coupling.", "Within 0.3 eV of their bottom, the conduction bands have minima at Γ (one valley).", "A null Seebeck coefficient at one doping is where the Fermi level would lie over 0.5 eV beyond the gap, which wasn't calculated."], "on_the_method": {"known_error": "In our only tests with gaps over 1 eV in r²SCAN, on three oxides and TiCoSb, whose gaps reach 2.2 eV, it fell short of all 14 measured coefficients, typically by a third."}}, "run_times": {"this_property": ["r²SCAN+SOC single point with band energies, 3 runs (12 atoms, 4×4×4 k-mesh): from 9 s (bands at 17 k-points) to 15 s (bands at 40 k-points) on 16 vCPUs (AMD EPYC), summing to 38 s.", "BoltzTraP2, band interpolation and Boltzmann transport (12 atoms, 16 bands, 74 irreducible k-points): 7 s on 4 vCPUs (AMD EPYC).", "BoltzTraP2, band interpolation and search for valleys (12 atoms, 16 bands, 74 irreducible k-points): 2 s on 4 vCPUs (AMD EPYC).", "Together these used 11 vCPU-minutes."]}}